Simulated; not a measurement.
{"fragment": "Mo((CH3)3CN)2Cl2", "formula": "MoC8H18N2Cl2", "covered_by": "Zn*, 25 in the cell, or 14.3 a nm²", "face": "Mo(110)", "about": "Part of a network of reactions for the thermal atomic layer deposition of Mo on itself. The slab was cut from the crystal at rev-vdW-DF2's lattice (a = 3.149 Å), and is 6.7 Å thick, with its lowest 50% of atoms held. In rev-vdW-DF2's tests of this slab with Cl, CO and an adatom, a finer k-mesh than the energies' moved an energy of adsorption by up to 0.03 eV (1.5%), a wider cell (where the site was the same) by 0.02 eV (0.8%), and more held layers by 0.02 eV (0.9%), where the percentages are of those energies' mean size. ", "method": "Plane-wave PAW DFT in our DFT code. rev-vdW-DF2 made the structures and vibrations, from starts that learned potentials proposed, and r²SCAN+rVV10, optB88-vdW and RPBE are single points on those structures. optB88-vdW is close kin to rev-vdW-DF2, so their agreement shows little. RPBE has no dispersion, so it binds large fragments too weakly, to the slab and to each other. A star marks what is adsorbed. Energies are electronic, with no zero-point energy unless they say so. PET-MAD ran with D3 dispersion. The slab is Mo100, with its lowest 50 atoms held, in a cell of 1.75 nm² by 30 Å, with a dipole correction. Its k-mesh is 2×2 shifted for structures and 3×3 for energies, which are extrapolated from a Gaussian smearing of 0.2 eV. Each energy had a search for lower electronic states. rev-vdW-DF2's also tested for a magnet, and the other methods have spin only where it found one. In a bond or a structure the slab's atoms are marked (s) and the layer's (l), and z is from the slab's highest atom under the layer alone. Atoms count as bonded within 1.22 times the sum of their covalent radii plus 0.1 Å, and hollows of different stacking aren't told apart. Wavenumbers are with the slab held still, so by the reduced mass the stretch of a bond to one of its atoms is too low, by up to about half where that atom is much the lighter. The layer is held still too, so the stretch of a heavy atom's bond to one of its light atoms can be several times too low. The layer serves as the surface. Its atoms stay near their places in the lowest arrangement found in which all touch the slab, and none of the slab's moves by over about 1.8 Å. Each energy is taken against that layer alone. Whatever the equation names is added to the whole layer. Whether such a layer would form, or last at a process's temperature, isn't tested here.", "the_layer_alone_in_rev-vdW-DF2": {"copies_by_their_bonds": {"Zn to 4 Mo": 25}, "contacts_of_bonding_length_between_copies": {"Zn–Zn": 50}}, "known_errors": ["Against 9 binding energies of H, O and small molecules on Ru, Rh and Ir, derived from measurements, the mean absolute error was 0.33 eV (29% of the mean size) in rev-vdW-DF2, 0.49 (43%) in r²SCAN+rVV10, 0.33 (29%) in optB88-vdW and 0.29 (25%) in RPBE. In rev-vdW-DF2, all of them were too strong. RPBE's error is mostly that of NH₃ and two alkanes, which it binds too weakly or not at all. In rev-vdW-DF2, 7 differences between them of over 0.2 eV (0.61 on average) were 25% off, and 100% had the right sign. So rev-vdW-DF2 missed our pass mark (0.2 eV and 25%, with differences under 50% off and 85% right in sign). Trends between faces are barely tested. No measured case had a halogen, a precursor or a large ligand, or was on Mo or a compound.", "In all 26 whole reactions that were checked against tabulated enthalpies (of metal halides, carbonyls and RuO₄), all four methods put the way from the gaseous precursor to the film too far uphill, by a mean 1.6 to 1.9 eV a molecule (47% to 57% of the mean size). Their spread doesn't show this error, and how it's shared among the steps is unknown.", "That check is of clean faces. Among spectators only two values were checked, water's binding among O on Ru and CO's barrier to burning among O on Rh (with 0.44 of a layer, against the measured 0.5), and the mean absolute error was 0.18 eV (20% of the mean size) in rev-vdW-DF2, 0.33 (37%) in r²SCAN+rVV10, 0.18 (21%) in optB88-vdW and 0.27 (30%) in RPBE. These are too few for a pass.", "A lower arrangement may exist. A fragment that is no step's reactant has seldom had such a start.", "Of 161 random states and tops on covered faces, a search twice as long from another seed found one lower by over 0.1 eV for 29 (18%), by 1.12 eV at most, and only a higher one for 25. It found one for 1 of the 2 that had none.", "In 14 random cases with no spin in the narrower cells, VASP's r²SCAN+rVV10 gave the saddles' heights over their two ends within 0.008 eV of this program's on average (1.0% of their mean size), and 0.04 eV at worst."], "search": "The learned potential PET-MAD relaxed 112 starts, and then 96 changes to the lowest. The starts brought the free molecule down onto the layer, and as that could bond its centre to the surface, 72 more were docked. Another learned potential relaxed the lowest again, with more starts. DFT relaxed 5 of the proposed structures.", "reaction": "Mo((CH3)3CN)2Cl2(g) → Mo((CH3)3CN)2Cl2*", "its_energy_eV": {"covered": {"rev-vdW-DF2": -1.39, "r²SCAN+rVV10": -1.98, "optB88-vdW": -1.59, "RPBE": 0.84, "range": "2.82 eV, 194% of their mean size (0.59 eV without RPBE)", "signs": "differ, but only by RPBE's"}, "clean": {"rev-vdW-DF2": -5.53, "r²SCAN+rVV10": -6.12, "optB88-vdW": -5.54, "RPBE": -2.32}}, "rise_from_the_clean_face_eV": {"rev-vdW-DF2": 4.15, "r²SCAN+rVV10": 4.15, "optB88-vdW": 3.95, "RPBE": 3.16, "range": "0.99 eV, 26% of their mean size (0.20 eV without RPBE)", "signs": "agree"}, "in_rev-vdW-DF2": {"bonded": "Mo to 3 Zn; N to 1 Zn; Cl to 1 Zn (×2)", "bonded_on_the_clean_face": "Mo to 3 Mo; N to 1 Mo (×2); Cl to 3 Mo (×2)", "bonds_to_the_slab_Å": {"Mo1–Zn(l)": [2.6, 2.98, 3.11], "N15–Zn(l)": [2.15], "Cl30–Zn(l)": [2.43], "Cl31–Zn(l)": [2.32]}, "own_bonds_Å": {"C2–C6": 1.53, "C6–C7": 1.54, "C6–C11": 1.53, "Mo1–N15": 1.83, "C6–N15": 1.48, "C16–C20": 1.54, "C20–C21": 1.54, "C20–C25": 1.54, "Mo1–N29": 1.73, "C20–N29": 1.45, "Mo1–Cl30": 2.5, "Mo1–Cl31": 2.79}, "bader_charge_e": -0.85, "bader_charges_e": {"Mo1": 1.58, "C2": 0.01, "C6": 0.35, "C7": 0.02, "C11": 0.02, "N15": -1.06, "C16": 0.03, "C20": 0.38, "C21": 0.03, "C25": 0.02, "N29": -0.99, "Cl30": -0.59, "Cl31": -0.62}, "work_function_eV": {"the_layer_alone": 4.58, "with_it": 4.1}, "wavenumbers_cm-1": "32 42 45 47 56 66 72 87 105 112 117 141 156 167 178 206 214 216 223 236 257 266 269 278 282 298 300 352 356 371 375 458 485 512 538 566 615 785 787 887 897 902 902 924 936 980 1001 1006 1011 1014 1134 1145 1186 1188 1191 1198 1204 1329 1334 1334 1341 1363 1371 1408 1412 1416 1422 1431 1432 1434 1438 1439 1443 1455 1464 2897 2903 2932 2942 2948 2950 2975 2978 2998 3006 3012 3015 3017 3021 3024 3026 3029 3053", "structure_Å": "Mo1 0.00 0.00 4.47; C2 2.57 -3.23 5.28; H3 3.12 -3.39 4.34; H4 1.62 -3.80 5.24; H5 3.19 -3.64 6.09; C6 2.30 -1.74 5.52; C7 1.63 -1.61 6.90; H8 1.45 -0.55 7.15; H9 0.67 -2.14 6.92; H10 2.29 -2.04 7.67; C11 3.60 -0.94 5.50; H12 3.41 0.13 5.60; H13 4.26 -1.27 6.32; H14 4.16 -1.10 4.56; N15 1.36 -1.23 4.50; C16 -0.27 1.98 7.84; H17 -1.33 1.86 7.58; H18 -0.17 2.79 8.57; H19 0.08 1.04 8.31; C20 0.55 2.30 6.59; C21 2.05 2.44 6.93; H22 2.63 2.62 6.01; H23 2.20 3.30 7.60; H24 2.43 1.54 7.42; C25 0.05 3.59 5.93; H26 0.63 3.82 5.02; H27 0.16 4.44 6.63; H28 -1.01 3.50 5.65; N29 0.39 1.22 5.64; Cl30 -1.67 -1.85 4.59; Cl31 -2.48 1.30 4.50; Zn(l) 1.47 -1.52 2.37; Zn(l) 0.60 1.22 2.25; Zn(l) -1.38 -1.61 2.20; Zn(l) -2.20 1.09 2.21"}, "doubts": ["Some of these results are doubtful; see the notes after them."], "notes_on_the_results": {"doubts": ["In rev-vdW-DF2 1 of 5 starts of Mo((CH3)3CN)2Cl2* didn't stay as they were. The lowest of those became Mo((CH3)3CN)2Cl* + Cl*, 0.19 eV below the given state, which may be short-lived.", "In rev-vdW-DF2 1 of 5 starts of Mo((CH3)3CN)2Cl2* on the clean face didn't stay as they were. The lowest of those became Mo((CH3)3CN)2Cl* + Cl*, 0.01 eV below the given state, which may be short-lived.", "On PET-MAD 58 of 112 starts of Mo((CH3)3CN)2Cl2* on the clean face broke up, so it may split as it lands. Its state is only the lowest that stayed whole."]}, "run_times": ["a search for a fragment's layers with the learned potential PET-MAD (137 atoms): 2,254 s on 16 vCPUs (AMD EPYC).", "anneals by molecular dynamics, and relaxations with a learned potential, and not DFT (125 atoms): 164 s on one shared H100.", "relaxations with a learned potential, and not DFT, 2 runs (125 to 156 atoms): 1 to 23 s each on one shared H100.", "rev-vdW-DF2 relaxation of a slab in our DFT code, 6 runs (125 to 156 atoms): 340 to 1,672 s each on 16 vCPUs (AMD EPYC, Intel Xeon).", "rev-vdW-DF2 single point on a slab in our DFT code, with a search for lower electronic states, 2 runs (125 atoms): 141 to 815 s each on 16 vCPUs (AMD EPYC, Intel Xeon).", "a search for a fragment's poses with the learned potential PET-MAD (156 atoms): 2,491 s on 16 vCPUs (Intel Xeon).", "a run of our DFT code that needed more memory, 2 runs (125 to 156 atoms): 300 to 448 s each on 16 vCPUs (AMD EPYC, Intel Xeon).", "rev-vdW-DF2 single point on a slab in our DFT code, with a search for lower electronic states, 2 runs (125 to 156 atoms): 477 to 629 s each on 32 vCPUs (AMD EPYC, Intel Xeon).", "r²SCAN+rVV10 single point on a slab in our DFT code, with a search for lower electronic states, 2 runs (125 to 156 atoms): 492 to 1,490 s each on 16 vCPUs (AMD EPYC).", "optB88-vdW single point on a slab in our DFT code, with a search for lower electronic states, 2 runs (125 to 156 atoms): 221 to 307 s each on 16 vCPUs (Intel Xeon).", "RPBE single point on a slab in our DFT code, with a search for lower electronic states, 2 runs (125 to 156 atoms): 145 to 205 s each on 16 vCPUs (AMD EPYC, Intel Xeon).", "rev-vdW-DF2 force constants of an adsorbate by finite differences in our DFT code, 6 runs (156 atoms): 1,393 to 3,464 s each on 16 vCPUs (AMD EPYC, Intel Xeon)."]}